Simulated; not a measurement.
{"series": "C2H4* → CH2CH* + H* on NiAl(110)", "what_changes": "the layer that covers the face", "about": "These values are gathered from the members' own records, and the series may have further members that aren't given here. A pair of members is compared in the methods that have both. The methods disagree on it if two put it in opposite orders, each by more than any stated margin, and it's otherwise too close to tell if one is within that margin. Signs are counted likewise. A percentage is null where the mean size is within the margin. Agreement between methods doesn't show that they're right.", "quantities": [{"quantity": "the top above the free molecule, in eV", "methods_and_checks": ["Plane-wave PAW DFT. rev-vdW-DF2 made the structures and vibrations, from starts that learned potentials proposed, and r²SCAN+rVV10, optB88-vdW and RPBE are single points on those structures. optB88-vdW is close kin to rev-vdW-DF2, so their agreement shows little. RPBE has no dispersion, so it binds large fragments too weakly, to the slab and to each other. A star marks what is adsorbed. Energies are electronic, with no zero-point energy unless they say so. PET-MAD ran with D3 dispersion. A covered cell keeps its whole layer, and no barrier to getting through that is counted. Against 15 barriers of small molecules on Ru, Rh, Ir and NiAl, derived from measurements (three are those of functionals that match molecular beams, one of them RPBE), the mean absolute error was 0.41 eV (46% of the mean size) in rev-vdW-DF2, 0.50 (55%) in r²SCAN+rVV10, 0.35 (39%) in optB88-vdW and 0.16 (18%) in RPBE. On average rev-vdW-DF2 put the 7 from the gas 0.56 eV (77%) too low, the 5 splittings on the surface 0.29 eV (31%) too low and the 3 recombinations 0.28 eV (22%) too high. In rev-vdW-DF2, 29 differences between them of over 0.2 eV (0.87 on average) were 58% off, and 86% had the right sign. So rev-vdW-DF2 missed our pass mark (0.2 eV and 25%, with differences under 50% off and 85% right in sign). RPBE met it. Trends between faces are barely tested. No measured case had a halogen, a precursor or a large ligand, or was on Mo or a silicide. That check is of clean faces. Among spectators only two values were checked, water's binding among O on Ru and CO's barrier to burning among O on Rh (with 0.44 of a layer, against the measured 0.5), and the mean absolute error was 0.18 eV (20% of the mean size) in rev-vdW-DF2, 0.33 (37%) in r²SCAN+rVV10, 0.18 (21%) in optB88-vdW and 0.27 (30%) in RPBE. These are too few for a pass."], "members": [{"member": "none", "rev-vdW-DF2": 0.4, "r²SCAN+rVV10": 0.15, "optB88-vdW": 0.57, "RPBE": 1.2}, {"member": "Al(CH3)*, 6 in the cell, or 6.4 a nm²", "note": "On the lowest proposed path DFT couldn't converge this step's saddle, so the barrier is only an estimate, which may be too high or too low. Its own record lists doubts. ", "rev-vdW-DF2": 1.32, "r²SCAN+rVV10": 1.17, "optB88-vdW": 1.37, "RPBE": 2.41}], "agreement": {"margin": 0.05, "all methods but RPBE": {"on_each_member's_sign": {"agree": 2, "disagree": 0}, "on_each_pair's_order": {"agree": 1, "disagree": 0}}, "all methods": {"on_each_member's_sign": {"agree": 2, "disagree": 0}, "on_each_pair's_order": {"agree": 1, "disagree": 0}}, "r²SCAN+rVV10 against rev-vdW-DF2": {"on_each_member's_sign": {"agree": 2, "disagree": 0}, "on_each_pair's_order": {"agree": 1, "disagree": 0}, "mean_difference": -0.2, "mean_absolute_difference_as_percent_of_the_mean_size": 23.3, "mean_absolute_difference_in_changes_between_members_as_percent_of_their_mean_size": 10.9}, "optB88-vdW against rev-vdW-DF2": {"on_each_member's_sign": {"agree": 2, "disagree": 0}, "on_each_pair's_order": {"agree": 1, "disagree": 0}, "mean_difference": 0.11, "mean_absolute_difference_as_percent_of_the_mean_size": 12.8, "mean_absolute_difference_in_changes_between_members_as_percent_of_their_mean_size": 13.0}, "RPBE against rev-vdW-DF2": {"on_each_member's_sign": {"agree": 2, "disagree": 0}, "on_each_pair's_order": {"agree": 1, "disagree": 0}, "mean_difference": 0.945, "mean_absolute_difference_as_percent_of_the_mean_size": 109.9, "mean_absolute_difference_in_changes_between_members_as_percent_of_their_mean_size": 31.5}}}]}